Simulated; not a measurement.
{"formula": "BaZnGa2Si", "space_group": "Imm2", "property": "relaxed structure and formation energy", "method": {"name": "r²SCAN", "program": "dft", "known_error": "On alloys and other crystals with few anions or none in our tests, it missed measured formation enthalpies by 0.05 eV per atom and volumes by 1.5% on average. Its competing phases and elements may have used any of our builds. Put on one zero, their energies agreed within 0.13 meV per atom in nine of ten, but about one magnetic run in fifty ended in another state."}, "notes": ["A learned potential took the relaxation's first steps, and DFT finished it. No distortion of lower symmetry was looked for, except any that an order of spins or orbitals brings, so the crystal may be unstable against one.", "The hull is built from a list of measured and predicted phases of these elements, in the same method. Most of those were relaxed by a learned potential and then loosely by DFT, which in a few left the potential's cell as it was.", "The states at the Fermi level are averaged over about 0.1 eV.", "A label such as Ga1 counts that element's sites, in the structure's order.", "The formation energy is relative to bcc Ba, hcp Zn, α-Ga and diamond Si.", "Our list of phases has no other structure of this formula, so none was compared."], "structure": {"cell": {"a": 4.535, "b": 4.535, "c": 10.406}, "sites": [["Ba", "2a", 0, 0, 0], ["Zn", "2b", 0, 0.5, 0.2496], ["Ga", "2a", 0, 0, 0.3786], ["Ga", "2b", 0, 0.5, 0.75], ["Si", "2a", 0, 0, 0.6219]], "relaxed_in": "r²SCAN", "before_relaxation": {"source": "a calculated one from the Alexandria database", "space_group": "Imm2", "cell": {"a": 4.553, "b": 4.572, "c": 10.568}, "sites": [["Ba", "2a", 0, 0, 0], ["Zn", "2b", 0, 0.5, 0.2504], ["Ga", "2a", 0, 0, 0.3803], ["Ga", "2b", 0, 0.5, 0.7495], ["Si", "2a", 0, 0, 0.6231]]}}, "values": {"formation_energy_eV_per_atom": -0.402, "energy_above_hull_meV_per_atom": 28, "cohesive_energy_eV_per_atom": 3.17, "band_gap_eV": 0.0, "states_at_fermi_level_per_eV_per_atom": 0.2, "unenhanced_sommerfeld_coefficient_mJ_per_K2_per_mol_of_atoms": 0.47, "density_g_per_cm3": 5.74, "volume_Å3_per_atom": 21.4, "magnetic_order": "none", "dimensions_of_bonding": 3, "is_polar": true, "nearest_neighbours_Å": {"Ga–Si": 2.53, "Zn–Si": 2.63, "Ba–Ga": 3.45}, "neighbours": {"Ba": "8 Ga at 3.45 Å, 4 Zn at 3.45 Å and 4 Si at 3.45 Å [1 more Si at 3.93 Å]", "Zn": "2 Si at 2.63 Å, 6 Ga (2 at 2.63 and 4 at 3.21 Å) and 4 Ba at 3.45 Å", "Ga1": "1 Si at 2.53 Å, 2 Ga at 2.63 Å, 2 Zn at 2.63 Å and 4 Ba at 3.45 Å", "Ga2": "2 Si at 2.63 Å, 2 Ga at 2.63 Å, 4 Zn at 3.21 Å and 4 Ba at 3.45 Å", "Si": "3 Ga (1 at 2.53 and 2 at 2.63 Å), 2 Zn at 2.63 Å and 4 Ba at 3.45 Å [1 more Ba at 3.93 Å]"}, "lowest_mixture_of_other_formulas": [{"formula": "BaGa4", "space_group": "I4/mmm", "share_of_atoms": 0.5, "formation_energy_eV_per_atom": -0.509, "structure_is_from": "the Materials Project"}, {"formula": "BaZn2Si2", "space_group": "I4/mmm", "share_of_atoms": 0.5, "formation_energy_eV_per_atom": -0.352, "structure_is_from": "the Materials Project"}], "energy_above_that_mixture_meV_per_atom": 28}, "notes_on_the_results": {"notes": ["No moments survive from a start with parallel spins.", "Its electrons could fill whole bands, but these overlap the next by at least 1.28 eV."]}, "run_times": {"relaxation_and_ground_state": ["The learned potential PET-MAD, first guess at the structure, which DFT may not use (5 atoms): 15 s on 4 vCPUs (AMD EPYC).", "r²SCAN single point, 4 runs (5 atoms): from 7 s (288 k-points, light settings) to 15 s (288 k-points, spin-polarised, light settings) on 4 vCPUs (AMD EPYC), summing to 46 s.", "r²SCAN relaxation (5 atoms, 432 k-points, 5 steps): 22 s on 4 vCPUs (AMD EPYC).", "r²SCAN relaxation (5 atoms, 864 k-points, 4 steps): 12 s on 16 vCPUs (AMD EPYC).", "r²SCAN single point with band energies (5 atoms, 432 k-points, bands at 326 k-points): 28 s on 4 vCPUs (AMD EPYC).", "Together these used 11 vCPU-minutes."]}}